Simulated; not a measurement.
{"formula": "Y2NiRh", "space_group": "P4/mmm", "property": "plasma frequency and Fermi velocity", "method": {"name": "r²SCAN", "program": "The DFT code and BoltzTraP2 26.3.1", "known_error": "In our tests on 28 metals, its plasma frequencies missed the measured ones by 13% in the median and were mostly too high, most of all in the magnets Fe and FeSn, at 1.7 and 2.6 times the measured."}, "notes": ["BoltzTraP2 interpolated the bands from 612 irreducible k-points. The sums over the Fermi surface are at 300 K, without spin–orbit coupling. The plasma frequency is Drude's, unscreened. All electrons are taken to have one mean free path λ, which isn't calculated. Correlations that make electrons heavier are left out."], "values": {"plasma_frequency_eV": 5.32, "rms_fermi_velocity_1e5_m_per_s": 6.16, "resistivity_times_mean_free_path_1e-16_ohm_m2": 11.3, "lowest_plasma_frequency_eV": 4.71, "highest_plasma_frequency_eV": 5.6, "resistivity_times_mean_free_path_along_best_axis_1e-16_ohm_m2": 10.7, "resistivity_times_mean_free_path_along_worst_axis_1e-16_ohm_m2": 13.0}, "structure": {"cell": {"a": 4.807, "c": 3.393}, "sites": [["Y", "2e", 0, 0.5, 0.5], ["Ni", "1a", 0, 0, 0], ["Rh", "1c", 0.5, 0.5, 0]], "relaxed_in": "r²SCAN", "starting_structure": "a calculated one from the Alexandria database"}, "ground_state": {"method": "r²SCAN", "program": "dft", "energy_above_hull_meV_per_atom": 38, "magnetic_order": "none"}, "notes_on_the_results": {"notes": ["The plasma frequency is 5.60 eV in the ab plane and 4.71 along c, with a root mean square of 5.32. On their own k-mesh, these sums have 0.56 states per eV and atom at the Fermi level.", "The resistivity times λ is 10.7 × 10⁻¹⁶ Ω m² in the ab plane and 13.0 along c, with a harmonic mean of 11.3.", "The remaining notes are on the crystal's structure and ground state.", "Another structure of this formula, one from Alexandria in space group P2_1/m, lies 28 meV per atom below the crystal."]}, "run_times": {"this_property": ["r²SCAN single point with band energies, 5 runs (4 atoms, 512 k-points): from 12 s (bands at 100 k-points) to 22 s (bands at 612 k-points) on 4 vCPUs (Intel Xeon), summing to 92 s.", "BoltzTraP2, band interpolation and Boltzmann transport, 3 runs (4 atoms, 5 bands): from 8 s (100 irreducible k-points) to 10 s (612 irreducible k-points) on 4 vCPUs (AMD EPYC), summing to 26 s.", "Together these used 7.9 vCPU-minutes."]}}